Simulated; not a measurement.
{"reaction": "[TaO(OH)₃(H₂O)₂] + Cl⁻ + H⁺ ⇌ [TaCl(OH)₄(H₂O)] + H₂O", "what": "Exchange of hydroxide, oxide or water for Cl⁻, and a proton, to give Ta(V) with 1 × chloride, at a net charge of 0", "ligand": {"name": "chloride", "as_a_neutral_molecule": "HCl", "SMILES_without_its_movable_protons,_and_with_its_donors_numbered": "[Cl-:1]"}, "about": "An equilibrium in water at 25 °C and infinite dilution, of the sort that decides what wet etches, cleans and polishes dissolve and keep in solution. A complex here has one central atom, and is given in its lowest form found, with whatever number of bound waters that has. Ions and ligands are crossed to fill series, so many of these species would really precipitate, polymerise or react further, or form too slowly to be seen, and none of that is considered.", "series": ["Exchange of hydroxide, oxide or water for Cl⁻, and a proton, to give M(V) with 1 × chloride, at a net charge of 0", "Exchange of hydroxide, oxide or water for L, with a charge of −1, and a proton, to give Ta(V) with 1 × L, at a net charge of 0", "Exchange of hydroxide, oxide or water for Cl⁻, and a proton, to give Ta(V) with n × chloride, at a net charge of 0", "Exchange of hydroxide, oxide or water for Cl⁻, and a proton, to give Ta(V) with 1 × chloride, at a net charge of q"], "method": {"solvent": "There are two models of the water, both inside a continuum. The fuller one gives each solute 12 explicit outer waters, beyond any that are bound to its centre. The other has no outer waters. The continuum has no hydrogen bonds, and hydrates small or highly charged ions too weakly, so without outer waters a reaction that neutralises charge is often too favourable by many powers of ten.", "structures": "The learned potential OrbMol-v2, with a cheap continuum and corrections from DFT, searched the number of bound waters, the donors, the protons' places, the shape and the conformation. The lowest forms were then relaxed in B3LYP-D4 by PySCF, in C-PCM water with SMD's radii, with def2-SVP on H to F, def2-TZVP on heavier atoms (less the main groups' f functions), and diffuse functions on N, chalcogens and halogens. They were ranked by their free energy in ωB97M-V, the main method, less 8 kJ/mol for each bound water, which is our estimate of its gain from outer waters. The lowest was given outer waters, as were any close second and any likely form with one or two more bound waters, which may last only among outer ones. The lowest of those was then taken, by that method and the potential's vibrations, or by DFT's own where those were in doubt. It's used in every method. The model with no outer waters uses the form from which that cluster was begun, which needn't be its own lowest. Except under its clusters, a species is described below as it is with no outer waters.", "outer_waters": "The learned potential searched about 250 arrangements of the outer waters on that form, and B3LYP-D4 relaxed the whole of the likeliest cluster in which the solute keeps its protons and ligands. Its vibrations are from one-sided differences of DFT's forces, less the potential's estimate of their anharmonic error. A solute X has the chemical potential of X(H₂O)₁₂, less that of (H₂O)₁₂ at a twelfth of the liquid's concentration. One minimum so stands for the liquid's many arrangements. Bound waters may come off as it relaxes, which leaves more than 12 outer ones, and those further ones are subtracted at water's own chemical potential. The solute's conformation isn't searched again among the waters, so it may keep an inner hydrogen bond that they would really open. A free ligand, or an ion with only water's ligands, usually has the mean of two or three independent searches. Any CCSD(T) value with outer waters is ωB97M-V's, plus what CCSD(T) changes in the reaction without them, in which each proton is for this counted as H₃O⁺ less H₂O. There is none if a species has another form among the waters.", "free_energies": "All methods share the terms for nuclear motion: a rigid rotor with B3LYP-D4's unscaled harmonic vibrations, from differences of its forces, with Grimme's free-rotor entropy for modes under about 100 cm⁻¹. Small imaginary wavenumbers, which waters' nearly free turns often give, count as real. The terms include the spin's multiplicity and the symmetry number, which for a complex and its clusters is that of its donors on the nearest ideal polyhedron, halved if it's chiral and its ligand isn't. A linear complex has the whole molecule's, if that is larger. Other forms, conformers and orbital degeneracy aren't counted. Solutes are at 1 mol/L, and water is the pure liquid.", "stand_ins": "So it searched again, with a closed-shell element standing in for the centre, for the outer waters of [TaO(OH)₃(H₂O)₂], and for the outer waters of [TaCl(OH)₄(H₂O)]. DFT relaxed both results with the real element, and the second was taken if it was clearly lower or a new form.", "energies": "Final energies are single points by PySCF, in the def2-TZVPD basis with density fitting, in SMD's continuum of water at 25 °C, with SMD18's radii for Br and I and at least 2 Å for each metal. Elements past Kr have def2's scalar-relativistic core potentials, and there is no other relativity, no spin–orbit coupling and no counterpoise correction. The second continuum is C-PCM, with 1.2 times the van der Waals radii (1.32 Å for H, and at least 2.4 Å for metals) and no surface tensions. The values in a vacuum are on the same structures. There most ions with two or more negative charges don't bind their last electrons, which only the basis holds in. CCSD(T) is a composite estimate of its basis limit in a vacuum, with ωB97M-V's solvation energy added: Hartree–Fock in quadruple zeta, MP2's correlation extrapolated from triple and quadruple zeta (both by PySCF), and Psi4's DLPNO-CCSD(T) less its local MP2 in triple zeta, with its normal cut-offs, but for a tight one on pairs and looser ones on triples. The bases are jun-cc-pV(n+d)Z for H, B to F and Al to Cl, cc-pwCVnZ for the d block, and aug-cc-pwCVnZ less its highest diffuse shell for the heavier p block, with core potentials from Cu on. The d block's outer cores and the heavier p block's d shells are correlated, and other cores are frozen. On 14 small reactions of ours, the local approximation was 0.014 eV (0.6% of their mean size) from canonical CCSD(T) on average, and at most 0.04 eV (3%), and bound every complex a little too weakly. The local approximation can err more for a metal's oxo ions than for other species. On seven such reactions it was within 0.04 eV of canonical CCSD(T) for four, and off by 1.0, 2.2 and 2.3 powers of ten for the rest, the last being for HMnO₄'s pKa with no outer waters, which it puts at −2.0 against the canonical −4.3 (about 50% off).", "water": "With outer waters, a water molecule's chemical potential is the step from (H₂O)₁₂ to (H₂O)₁₃, by the means of about 16 searches of each. Without them, it's that of one molecule in the continuum, at 55.34 mol/L.", "protons": "With outer waters, the proton's chemical potential is calculated, as the step from (H₂O)₁₂ to H⁺(H₂O)₁₂. Without them it isn't calculated: its hydration free energy is −1112.5 kJ/mol, which Tissandier and colleagues derived from measurements (as given by Kelly, Cramer and Truhlar, J. Phys. Chem. B 111, 408).", "properties": "Charges, spins and Wiberg's bond orders are of ωB97M-V's orbitals in SMD, in intrinsic atomic orbitals that are built on the free atoms' Hartree–Fock orbitals. The frontier levels are that calculation's too, where the lowest empty one is often a diffuse state, and the dipole is about the centre of mass.", "tests": "Of 464 species that were searched again with twice the starts, 13 came out over 14 kJ/mol lower with outer waters, which is 2.5 powers of ten in a constant, and 13 as much higher. The largest fall was 25 kJ/mol. Of 925 searches of outer waters on ions that had several, 1 ended over 25 kJ/mol above their middle one, or the lower of two. Such a stray is left out, but wouldn't be noticed in a complex with a ligand, which nearly always has only one. In 189 reactions with no outer waters, ωB97M-V/def2-QZVPPD was 2.9 kJ/mol from the main method on average (4.2% of their free energies' mean size). In 189 reactions with no outer waters, ωB97M-V by Psi4 was 0.9 kJ/mol from the main method on average (1.3% of their free energies' mean size).", "runs": "The runs below include those on rival forms, whose warnings needn't apply to the forms that are used."}, "results": [{"model": "with 12 outer waters", "equation": "[TaO(OH)₃(H₂O)₂] + Cl⁻ + H⁺ ⇌ [TaCl(OH)₄(H₂O)] + H₂O", "known_error": "We found too few measured constants of this sort to check it. As a rough guide, this is the check of our binding constants. Against 553 binding constants that were measured, or follow from measured constants, ωB97M-V's values with 12 outer waters were 2.5 powers of ten off on average (50% of their mean size), with a mean error of +1.8.", "scatter": "Independent searches of one solute's outer waters scatter by about 6 kJ/mol, which here is a standard deviation of about 1.4 in the value.", "log₁₀ K of exchange": {"ωB97M-V": 0.0, "PBE0-D3(BJ)": -0.5, "r²SCAN-D4": -0.6}}, {"model": "with no outer waters", "equation": "[TaO(OH)₃(H₂O)₂] + Cl⁻ + H⁺ ⇌ [TaCl(OH)₄(H₂O)] + H₂O", "known_error": "We found too few measured constants of this sort to check it. As a rough guide, this is the check of our binding constants. Against 553 binding constants that were measured, or follow from measured constants, ωB97M-V's values with no outer waters were 9.3 powers of ten off on average (185% of their mean size), with a mean error of +9.3.", "log₁₀ K of exchange": {"ωB97M-V": 7.3, "PBE0-D3(BJ)": 10.5, "r²SCAN-D4": 9.4, "LC-ωPBE-D3(BJ)": 11.0}, "in_another_continuum": {"ωB97M-V in C-PCM": 6.2}}], "free_energy's_parts_kJ_per_mol": {"ωB97M-V energy in a vacuum": -1558.2, "ωB97M-V SMD solvation": 365.1, "the protons' cited hydration": 1112.5, "B3LYP-D4 nuclear motion, with spin and symmetry": 38.9, "total with no outer waters": -41.7, "ωB97M-V change to the model with outer waters": 41.5, "total with 12 outer waters": -0.2}, "species": [{"species": "[TaO(OH)₃(H₂O)₂]", "spin": "singlet", "coordination_number": 6, "shape": "distorted octahedral", "opposite_each_other": ["H₂O and O", "H₂O and OH", "OH and OH"], "bonds_to_the_centre": [{"donor": "O", "B3LYP-D4_lengths_Å": [1.771], "ωB97M-V_bond_orders": [1.7]}, {"donor": "OH", "B3LYP-D4_lengths_Å": [1.96, 1.98, 1.981], "ωB97M-V_bond_orders": [0.83, 0.78, 0.77]}, {"donor": "H₂O", "B3LYP-D4_lengths_Å": [2.268, 2.445], "ωB97M-V_bond_orders": [0.3, 0.19]}], "ωB97M-V_charges_e": {"Ta": 1.89, "OH, on average": -0.46, "H₂O, on average": 0.16, "O": -0.81}, "most_positive_proton": {"on": "O", "ωB97M-V_charge_e": 0.441, "B3LYP-D4_bond_length_Å": 0.971}, "ωB97M-V_levels_eV": {"highest filled": -10.552, "lowest empty": 0.612}, "ωB97M-V_dipole_D": 18.75, "ωB97M-V_SMD_solvation_energy_kJ_per_mol": -246.6, "CCSD_T1_diagnostic": 0.0189, "B3LYP-D4_zero_point_energy_kJ_per_mol": 237.2, "symmetry_number": 1, "searched": {"relaxations by the learned potential": 264, "constitutions ranked by DFT": 14, "forms that DFT began to relax": 7}, "other_forms": [{"form": "[Ta(OH)₅(H₂O)]", "spin": "singlet", "shape": "octahedral", "donors": {"OH": 5, "H₂O": 1}, "free_energy_above_it_with_no_outer_waters_kJ_per_mol": {"ωB97M-V": -6.3, "PBE0-D3(BJ)": -4.6, "r²SCAN-D4": -7.1, "LC-ωPBE-D3(BJ)": -8.1}}, {"form": "[Ta(OH)₅]", "spin": "singlet", "shape": "trigonal bipyramidal", "donors": {"OH": 5}, "free_energy_above_it_with_no_outer_waters_kJ_per_mol": {"ωB97M-V": 4.1, "PBE0-D3(BJ)": -0.4, "r²SCAN-D4": 3.8, "LC-ωPBE-D3(BJ)": -0.5}}], "forms_compared_with_outer_waters": {"about": "Each is from its own search, and as DFT left it. Their free energies are by ωB97M-V and the learned potential's vibrations, and are unsure by about 10 kJ/mol. ", "forms": [{"form": "[TaO(OH)₃(H₂O)₂]", "spin": "singlet", "shape": "octahedral", "donors": {"OH": 3, "H₂O": 2, "O": 1}, "free_energy_kJ_per_mol": 0}, {"form": "[Ta(OH)₅(H₂O)]", "spin": "singlet", "shape": "octahedral", "donors": {"OH": 5, "H₂O": 1}, "free_energy_kJ_per_mol": 1}]}, "its_clusters_with_outer_waters": [{"hydrogen_bonds_given_to_the_outer_waters": 6, "hydrogen_bonds_taken_from_them": 4, "ωB97M-V_charge_on_them_e": 0.1, "B3LYP-D4_bonds_to_the_centre_Å": {"O": [1.796], "OH": [1.96, 1.962, 2.007], "H₂O": [2.196, 2.381]}, "ωB97M-V_chemical_potential_less_that_with_no_outer_waters_kJ_per_mol": -24.8}, {"hydrogen_bonds_given_to_the_outer_waters": 7, "hydrogen_bonds_taken_from_them": 6, "ωB97M-V_charge_on_them_e": 0.1, "B3LYP-D4_bonds_to_the_centre_Å": {"O": [1.787], "OH": [1.928, 1.988, 2.009], "H₂O": [2.242, 2.423]}, "ωB97M-V_chemical_potential_less_that_with_no_outer_waters_kJ_per_mol": -14.5}]}, {"species": "Cl⁻", "spin": "singlet", "ωB97M-V_most_negative_donor's_charge_e": -1.0, "ωB97M-V_levels_eV": {"highest filled": -8.9, "lowest empty": 2.17}, "ωB97M-V_dipole_D": 0.0, "ωB97M-V_SMD_solvation_energy_kJ_per_mol": -269.7, "CCSD_T1_diagnostic": 0.0066, "B3LYP-D4_zero_point_energy_kJ_per_mol": 0.0, "symmetry_number": 1, "its_clusters_with_outer_waters": [{"hydrogen_bonds_given_to_the_outer_waters": 0, "hydrogen_bonds_taken_from_them": 4, "ωB97M-V_charge_on_them_e": -0.25, "ωB97M-V_chemical_potential_less_that_with_no_outer_waters_kJ_per_mol": -32.2}, {"hydrogen_bonds_given_to_the_outer_waters": 0, "hydrogen_bonds_taken_from_them": 4, "ωB97M-V_charge_on_them_e": -0.27, "ωB97M-V_chemical_potential_less_that_with_no_outer_waters_kJ_per_mol": -30.5}, {"hydrogen_bonds_given_to_the_outer_waters": 0, "hydrogen_bonds_taken_from_them": 4, "ωB97M-V_charge_on_them_e": -0.26, "ωB97M-V_chemical_potential_less_that_with_no_outer_waters_kJ_per_mol": -31.9}]}, {"species": "[TaCl(OH)₄(H₂O)]", "spin": "singlet", "coordination_number": 6, "shape": "octahedral", "opposite_each_other": ["Cl and OH", "H₂O and OH", "OH and OH"], "bonds_to_the_centre": [{"donor": "Cl", "B3LYP-D4_lengths_Å": [2.531], "ωB97M-V_bond_orders": [0.56]}, {"donor": "OH", "B3LYP-D4_lengths_Å": [1.91, 1.927, 1.939, 1.939], "ωB97M-V_bond_orders": [0.99, 0.91, 0.9, 0.89]}, {"donor": "H₂O", "B3LYP-D4_lengths_Å": [2.286], "ωB97M-V_bond_orders": [0.29]}], "ωB97M-V_charges_e": {"Ta": 1.91, "Cl": -0.6, "OH, on average": -0.38, "H₂O": 0.19}, "most_positive_proton": {"on": "O", "ωB97M-V_charge_e": 0.443, "B3LYP-D4_bond_length_Å": 0.972}, "ωB97M-V_levels_eV": {"highest filled": -10.162, "lowest empty": 0.64}, "ωB97M-V_dipole_D": 7.53, "ωB97M-V_SMD_solvation_energy_kJ_per_mol": -120.4, "CCSD_T1_diagnostic": 0.0178, "B3LYP-D4_zero_point_energy_kJ_per_mol": 200.3, "symmetry_number": 1, "searched": {"relaxations by the learned potential": 264, "constitutions ranked by DFT": 17, "forms that DFT began to relax": 7}, "B3LYP-D4_harmonic_wavenumbers_cm⁻¹": "104 107 139 151 162 177 183 185 216 240 255 259 296 317 329 341 406 481 484 494 541 602 630 645 670 698 1570 3742 3789 3802 3819 3825 3828", "B3LYP-D4_atoms_Å": "Ta 0.000 0.000 0.000; Cl -1.736 0.498 -1.773; O -1.480 0.347 1.203; O 0.740 1.760 0.043; O 0.982 -0.707 -1.515; O 1.169 -0.755 1.333; O -0.912 -2.096 -0.022; H 1.148 -1.672 1.647; H 0.670 -0.882 -2.414; H 1.470 2.059 -0.522; H -1.833 -2.210 0.268; H -2.426 0.412 1.012; H -0.798 -2.646 -0.814", "its_clusters_with_outer_waters": [{"hydrogen_bonds_given_to_the_outer_waters": 6, "hydrogen_bonds_taken_from_them": 4, "ωB97M-V_charge_on_them_e": 0.23, "B3LYP-D4_bonds_to_the_centre_Å": {"Cl": [2.537], "OH": [1.893, 1.945, 1.946, 1.964], "H₂O": [2.22]}, "ωB97M-V_chemical_potential_less_that_with_no_outer_waters_kJ_per_mol": -11.7}], "the_first_cluster's_B3LYP-D4_atoms_Å": "Ta 0.000 0.000 0.000; Cl -1.696 1.218 -1.441; O -1.261 0.437 1.417; O 1.217 1.442 0.142; O 0.699 -0.667 -1.689; O 1.097 -1.136 1.168; O -1.248 -1.821 -0.228; H 0.708 -1.900 1.667; H 0.343 -1.251 -2.394; H 2.203 1.388 -0.048; H -1.936 -2.074 0.444; H -2.242 0.503 1.317; H -0.796 -2.644 -0.554; O 0.258 -3.319 2.573; H 1.123 -3.803 2.556; H -0.350 -3.857 2.044; O 3.535 -0.364 2.161; H 2.642 -0.671 1.868; H 4.056 -1.174 2.267; O 3.823 1.034 -0.213; H 3.800 0.325 -0.893; H 3.886 0.542 0.641; O -1.495 -1.350 3.561; H -0.788 -2.013 3.426; H -1.296 -0.650 2.898; O 0.234 -2.555 -3.627; H -0.406 -2.597 -4.352; H 1.136 -2.527 -4.041; O 3.356 -1.096 -2.038; H 2.404 -0.835 -1.955; H 3.391 -1.873 -1.441; O 2.632 -3.097 -0.148; H 1.867 -3.513 -0.604; H 2.213 -2.322 0.287; O 2.807 -2.313 -4.468; H 3.292 -3.150 -4.534; H 3.127 -1.895 -3.630; O 0.168 -3.879 -1.262; H -0.187 -4.780 -1.278; H 0.156 -3.559 -2.198; O 2.738 -4.408 2.271; H 2.804 -4.041 1.355; H 2.790 -5.370 2.167; O -3.147 -2.301 1.610; H -2.657 -2.081 2.443; H -3.557 -3.168 1.746; O -3.972 0.291 1.030; H -3.899 -0.680 1.156; H -3.971 0.421 0.068"}], "run_times": ["a search by a learned potential (OrbMol-v2, with a cheap continuum), with single points by B3LYP-D4 in C-PCM water in PySCF, 3 runs (3 to 19 atoms): 18 to 176 s each on 8 vCPUs (AMD EPYC, Intel Xeon).", "relaxation of the likeliest forms by B3LYP-D4 in C-PCM water, in PySCF, 3 runs (13 to 14 atoms): 70 to 387 s each on 8 vCPUs (AMD EPYC).", "a search by a learned potential (OrbMol-v2, with a cheap continuum), with single points and forces by B3LYP-D4 in C-PCM water in PySCF, 2 runs (16 to 20 atoms): 181 to 213 s each on 8 vCPUs (AMD EPYC).", "relaxation of the likeliest forms by B3LYP-D4 in C-PCM water, in PySCF, 2 runs (3 to 11 atoms): 17 to 43 s each on 4 vCPUs (AMD EPYC, Intel Xeon).", "vibrations by B3LYP-D4 in C-PCM water, in PySCF, 2 runs (3 to 11 atoms): 5 to 230 s each on 4 vCPUs (AMD EPYC, Intel Xeon).", "def2-TZVPD single points in PySCF, in four functionals in SMD water, and in ωB97M-V also in C-PCM and a vacuum, 12 runs (1 to 14 atoms): 9 to 271 s each on 4 vCPUs (AMD EPYC, Intel Xeon).", "vibrations by B3LYP-D4 in C-PCM water, in PySCF, 3 runs (13 to 14 atoms): 143 to 236 s each on 16 vCPUs (AMD EPYC).", "a search for forms with more bound waters by a learned potential (OrbMol-v2, with a cheap continuum), with single points by B3LYP-D4 in C-PCM water in PySCF, 2 runs (16 to 17 atoms): 41 to 44 s each on 8 vCPUs (AMD EPYC).", "a search of outer waters by a learned potential (OrbMol-v2, with a cheap continuum), 8 runs (37 to 50 atoms): 419 to 1,056 s each on 32 vCPUs (AMD EPYC, Intel Xeon).", "relaxation with outer waters by B3LYP-D4 in C-PCM water, in PySCF, 13 runs (37 to 50 atoms): 310 to 1,340 s each on 16 vCPUs (AMD EPYC, Intel Xeon).", "a search of outer waters by a learned potential (OrbMol-v2, with a cheap continuum), with a closed-shell stand-in for the centre, 5 runs (49 to 50 atoms): 758 to 1,550 s each on 32 vCPUs (AMD EPYC, Intel Xeon).", "def2-TZVPD single points in PySCF, in three functionals in SMD water, 5 runs (49 to 50 atoms): 920 to 1,168 s each on 16 vCPUs (AMD EPYC).", "vibrations with outer waters by B3LYP-D4 in C-PCM water, in PySCF, 9 runs (37 to 50 atoms): 642 to 2,255 s each on 32 vCPUs (AMD EPYC, Intel Xeon).", "single point by B3LYP-D4 in C-PCM water, in PySCF (1 atoms): 11 s on 4 vCPUs (AMD EPYC).", "def2-TZVPD single points in PySCF, in three functionals in SMD water, 3 runs (37 atoms): 535 to 639 s each on 8 vCPUs (AMD EPYC, Intel Xeon)."]}